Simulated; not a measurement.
{"material": "amorphous Si₂N₂O", "defect": "O in place of N", "method": "These results are calculated by density functional theory, in the hybrid HSE06 unless a key names another functional. The film is modelled by 6 periodic cells, with no surface, which were chosen from 32 for a low energy, a wide gap and few dangling bonds. First the learned potential PET-MAD-S 1.6 quenched 1 from the melt at about 60 K/ps, with springs to keep hot anions from pairing; learned NEP potentials quenched 5 from the melt at about 4 K/ps and a chosen density, with springs against gas molecules, and the learned PET-MAD-S 1.6 annealed those. r²SCAN then aged each by keeping whichever of over 100 local disturbances lowered it, and r²SCAN+rVV10 relaxed it to zero stress. Plain r²SCAN then relaxed its atoms once more. Each site is a random N atom of a cell. The film only relaxes about the defect, and isn't melted or annealed with it, so an impurity that was there during growth may be bonded otherwise. Our plane-wave PAW DFT code relaxed each charge at fixed volume and spin, first in r²SCAN (500 eV) from distorted starts and from the neighbouring charges' structures, and then in HSE06 (450 eV) from the best of those, at the k-point (¼, ¼, ¼), with Γ too for the band edges. Spin–orbit coupling and zero-point motion are left out. Charged cells have Kumagai and Oba's correction, and vertical levels that of Gake et al., both in our own code, with the film's dielectric constants from perturbation theory in r²SCAN, at Γ in one to three of its cells.", "known_error": "In our tests, mostly on vacancies, H and main-group guests in oxides and nitrides, a site's thermodynamic level in HSE06 moved by 0.05 eV in VASP at the same structures (root mean square), by 0.2 in a cell four times as large, and by 0.2 with 60% more starts, which moved a mean of six sites by 0.1. Most hardly moved, and a few by 1 eV or more. Those starts moved HSE06's vertical levels by 0.4 eV, and formation energies in both HSE06 and r²SCAN by 0.2, apart from two sites in Si₃N₄. Where we compared them, HSE06's gaps of such cells lay from about 1.5 eV under measured ones (SiO₂ and AlN) to about 1 over (Nb₂O₅), so whether a level near an edge is in a real film's gap isn't settled.", "check_against_measurements": "We found no measured level of an identified defect in an amorphous nitride. In HSE06, eleven vertical levels in amorphous oxides were 0.9 eV from measured absorption, photoemission and detrapping energies (root mean square), which misses our bar of 0.6, though an absorption also has the attraction that these leave out. The error in a change was 1.2 eV, against 2.1 for predicting none. HSE06's thermodynamic levels in two silicate glasses failed against redox potentials in melts: under 80% of pairs were in order, and changes were worse than predicting none. A melt compensates each charge and these cells don't, and the errors follow the defect's charge, by about 1 eV for each unit.", "warnings": ["Some of these results are doubtful; see the notes after them."], "definitions": "A level is the Fermi level at which two relaxed charges are equal in energy, whatever barrier lies between them. A vertical level keeps the atoms of its first charge, and has no attraction between electron and hole. Each method's edges are its own highest filled and lowest empty levels of the same cell with nothing added. They can be tail states, and they and the film's own traps can lie on the miscoordinated atoms that a fast quench leaves. U is the level at which a charge gains an electron less that at which it loses one. It is given only at sites where every carrier is on or beside the defect, so its mean needn't be the difference of the mean levels. A carrier counts as spread if under about half of it lies in a sphere of 15 atoms' volume. So small a cell can't hold a shallow, hydrogen-like state. A state with no unpaired electron is spin-restricted. Each method has its own state of each charge, which is the lowest that it found, except that one with a spread carrier has to be 0.7 eV lower to count, and one with a carrier trapped elsewhere 0.5 eV. Charges that weren't tried can be lower, as the film itself can trap further carriers. A bond is any contact within 0.45 Å of the covalent radii's sum that no third atom bridges at over 80°. Formation energies have the Fermi level at the method's own valence edge, and exchange atoms with O₂ molecules and N₂ molecules. They leave out what the glass itself gained, where undoing the defect shows a gain. An atom's spin or share is that in its Voronoi cell.", "charges_tried": ["+1", "0", "−1"], "site": "5 of 6", "place_angstrom": [5.73, 0.41, 10.11], "bonds_of_the_N_that_was_there_in_r2scan": "Si at 1.72, Si at 1.75, Si at 1.75 Å", "the_host_cells_atoms_by_number_of_bonds_in_r2scan": {"N": {"2": 1, "3": 41, "4": 2}, "O": {"2": 22}, "Si": {"4": 43, "5": 1}}, "structure_before_relaxing_made_from_the_r2scan_host": {"lattice_angstrom": [[11.337, 0.254, -0.166], [0.25, 10.984, -0.148], [-0.163, -0.148, 10.613]], "positions_angstrom": {"N1": [8.77, 9.13, 2.86], "N2": [8.17, 6.69, 4.06], "N3": [2.21, 6.44, 2.21], "N4": [10.74, 3.15, 1.56], "N5": [10.92, 9.67, 0.27], "N6": [0.51, 2.91, 10.1], "N7": [9.17, 7.46, 9.51], "N8": [11.46, 5.09, 3.51], "N9": [9.17, 4.62, 10.14], "N10": [5.64, 9.97, 2.73], "N11": [2.77, 4.83, 10.33], "N12": [8.68, 7.69, 6.68], "N13": [3.48, 1.18, 2.65], "N14": [6.34, 8.63, 5.38], "N15": [10.79, 10.63, 2.88], "N16": [7.32, 0.22, 6.13], "N17": [9.13, 4.55, 5.44], "N18": [8.39, 0.29, 0.86], "N19": [7.36, 4.24, 8.06], "N20": [2.13, 9.41, 2.17], "N21": [6.39, 2.25, 1.66], "N22": [6.63, 4.73, 0.22], "N23": [3.69, 10.61, 0.24], "N24": [2.83, 3.4, 8.26], "N25": [6.66, 5.74, 5.85], "N26": [4.66, 9.15, 8.93], "N27": [-0.02, 8.02, 7.86], "N28": [7.24, 9.33, 8.19], "N29": [7.6, 2.59, 5.81], "N30": [10.2, 1.32, 5.37], "N31": [10.31, 1.21, 9.96], "N32": [4.44, 4.2, 2.03], "N33": [9.78, 2.94, 7.61], "N34": [3.45, 2.3, 0.21], "N35": [-0.3, 5.66, 1.09], "N36": [4.19, 8.08, 0.94], "N37": [4.15, 10.43, 4.59], "N38": [1.0, 0.55, 1.45], "N39": [5.65, 1.64, 4.31], "N40": [7.08, 4.03, 3.27], "N41": [8.21, 1.09, 3.54], "N42": [3.41, 0.74, 8.56], "N43": [2.04, 3.66, 2.07], "O44": [8.64, 6.83, 1.38], "O45": [0.62, 1.98, 3.82], "O46": [2.84, 9.79, 6.75], "O47": [6.75, 6.8, 8.35], "O48": [4.02, 7.91, 3.65], "O49": [6.67, 9.06, 0.22], "O50": [5.06, 2.29, 6.97], "O51": [0.52, 1.46, 7.72], "O52": [2.27, 8.54, 9.3], "O53": [2.73, 1.44, 6.12], "O54": [5.36, 10.58, 6.89], "O55": [0.43, 7.13, 10.02], "O56": [11.25, 7.84, 2.88], "O57": [0.29, 3.57, 5.98], "O58": [11.05, 6.5, 5.73], "O59": [10.46, 8.98, 5.14], "O60": [1.41, 10.69, 4.75], "O61": [4.72, 5.31, 7.98], "O62": [9.66, 9.9, 8.8], "O63": [2.25, 6.2, 8.05], "O64": [7.69, 2.3, 9.94], "O65": [6.42, 7.59, 2.35], "Si66": [3.5, 2.73, 1.89], "Si67": [10.39, 7.86, 6.36], "Si68": [8.01, 7.57, 2.63], "Si69": [0.58, 3.35, 2.93], "Si70": [7.11, 1.43, 0.35], "Si71": [10.76, 5.04, 5.11], "Si72": [2.3, 3.22, 9.9], "Si73": [8.93, 10.81, 2.35], "Si74": [6.29, 5.47, 7.53], "Si75": [9.74, 10.73, 10.17], "Si76": [7.59, 3.95, 9.79], "Si77": [2.58, -0.01, 1.77], "Si78": [4.69, 0.44, 3.59], "Si79": [3.08, 7.94, 2.29], "Si80": [6.16, 4.05, 1.64], "Si81": [10.33, 8.99, 3.55], "Si82": [6.17, 1.63, 5.98], "Si83": [8.44, 3.68, 6.85], "Si84": [0.15, 1.75, 0.7], "Si85": [1.32, 7.36, 8.69], "Si86": [10.75, 4.36, 0.34], "Si87": [8.49, 1.17, 5.27], "Si88": [0.49, 6.15, 2.53], "Si89": [9.52, 6.41, 0.11], "Si90": [6.78, 9.85, 6.6], "Si91": [10.94, 2.48, 6.42], "Si92": [6.19, 9.74, 9.46], "Si93": [2.82, 10.85, 5.51], "Si94": [10.83, 2.22, 8.73], "Si95": [7.42, 7.27, 5.51], "Si96": [6.92, 2.29, 3.3], "Si97": [4.01, 0.77, 10.15], "Si98": [7.69, 5.04, 4.53], "Si99": [-0.05, 0.58, 4.32], "Si100": [3.54, 8.89, 10.19], "Si101": [3.5, 2.04, 7.45], "Si102": [8.02, 7.8, 8.29], "Si103": [5.09, 9.05, 4.19], "Si104": [0.59, 9.96, 1.65], "Si105": [10.56, 8.5, 9.36], "Si106": [3.0, 5.06, 1.48], "Si107": [4.04, 10.19, 7.76], "Si108": [3.27, 5.05, 8.63], "Si109": [5.71, 8.76, 1.49], "O110": [5.73, 0.41, 10.11]}}, "gap_in_hse06_ev": 4.71, "gap_in_r2scan_ev": 3.81, "levels": [{"charges": "+1/0", "above_valence_edge_in_hse06_ev": 2.97, "below_conduction_edge_in_hse06_ev": 1.74, "above_valence_edge_in_r2scan_ev": 2.55, "notes_on_hse06": ["Here the spin changes on the atoms beside the O, and hardly on the O itself."]}, {"charges": "0/−1", "above_valence_edge_in_hse06_ev": 1.4, "below_conduction_edge_in_hse06_ev": 3.31, "above_valence_edge_in_r2scan_ev": 0.64, "notes_on_hse06": ["Here a carrier lies mainly on the film's atoms beyond the defect's first neighbours at charge −1, in a trap that the film has anyway or that the defect made."]}, {"charges": "+1/−1", "above_valence_edge_in_hse06_ev": 2.19, "below_conduction_edge_in_hse06_ev": 2.52, "above_valence_edge_in_r2scan_ev": 1.6, "notes_on_hse06": ["Here a carrier lies mainly on the film's atoms beyond the defect's first neighbours at charge −1, in a trap that the film has anyway or that the defect made."]}], "vertical_levels": [{"from_charge": "0", "to_charge": "+1", "above_valence_edge_in_hse06_ev": -0.11, "below_conduction_edge_in_hse06_ev": 4.82, "notes_on_hse06": ["Here it lies within the valence band."]}, {"from_charge": "0", "to_charge": "−1", "above_valence_edge_in_hse06_ev": 3.52, "below_conduction_edge_in_hse06_ev": 1.19}], "states_in_hse06": [{"charge": "+1", "unpaired_electrons": 0, "lowest_of_the_charges_tried_at_fermi_levels": "below 2.19 eV", "formation_energy_in_hse06_ev": -3.31, "formation_energy_in_r2scan_ev": -2.71, "correction_included_in_hse06_ev": 0.27, "bonds_of_the_added_O": "Si at 1.78, Si at 1.80, Si at 1.83 Å", "unpaired_electrons_tried_in_either_method": [0], "starts": {"HSE06": 2, "r²SCAN": 8}, "largest_force_ev_per_angstrom": 0.009}, {"charge": "0", "unpaired_electrons": 1, "carriers": "on or beside the defect", "formation_energy_in_hse06_ev": -0.34, "formation_energy_in_r2scan_ev": -0.16, "bonds_of_the_added_O": "Si at 1.63, Si at 1.65 Å", "atoms_with_most_spin": [{"atom": "Si97", "spin": 0.57, "from_the_added_atom_angstrom": 2.7, "bonds": "N at 1.68, N at 1.70, N at 1.79 Å"}], "other_minima": [{"uncorrected_energy_over_this_in_hse06_ev": 0.23, "unpaired_electrons": 1}], "unpaired_electrons_tried_in_either_method": [1], "starts": {"HSE06": 2, "r²SCAN": 11}, "largest_force_ev_per_angstrom": 0.026, "relaxed_positions_of_atoms_that_moved_over_0.15_angstrom": {"N4": [11.01, 3.17, 1.35], "N6": [0.26, 3.41, 9.68], "N18": [8.61, 0.35, 0.87], "N22": [6.53, 4.63, 0.13], "N31": [10.67, 1.22, 9.93], "N32": [4.4, 4.0, 1.84], "N33": [9.68, 2.85, 7.54], "N34": [2.35, 2.2, 0.25], "N38": [0.96, 0.45, 1.69], "N43": [2.07, 3.76, 2.35], "Si66": [3.3, 2.68, 1.92], "Si70": [7.32, 1.4, 0.32], "Si72": [1.96, 3.42, 9.76], "Si75": [9.98, 10.81, 10.18], "Si77": [2.53, -0.12, 1.89], "Si80": [6.14, 3.92, 1.54], "Si84": [0.57, 1.72, 0.68], "Si86": [10.75, 4.41, 0.2], "Si97": [3.51, 0.99, 10.28], "O110": [6.14, 0.32, 10.03]}}, {"charge": "−1", "unpaired_electrons": 0, "carriers": "some trapped elsewhere in the film", "lowest_of_the_charges_tried_at_fermi_levels": "above 2.19 eV", "formation_energy_in_hse06_ev": 1.06, "formation_energy_in_r2scan_ev": 0.48, "correction_included_in_hse06_ev": 0.28, "bonds_of_the_added_O": "Si at 1.62, Si at 1.63 Å", "shortest_new_or_shortened_unbridged_contacts_between_the_films_cations": ["Si66–Si97 at 2.41 Å"], "trapped_pairs": [{"what": "a pair of electrons", "mainly_on": [{"atom": "N22", "share": 0.15, "from_the_added_atom_angstrom": 4.2, "bonds": "Si at 1.63, Si at 1.65 Å"}, {"atom": "Si97", "share": 0.14, "from_the_added_atom_angstrom": 3.0, "bonds": "N at 1.72, N at 1.72, N at 1.73, Si at 2.41 Å"}, {"atom": "N34", "share": 0.14, "from_the_added_atom_angstrom": 4.7, "bonds": "Si at 1.70, Si at 1.71, Si at 1.72 Å"}, {"atom": "Si66", "share": 0.11, "from_the_added_atom_angstrom": 4.2, "bonds": "N at 1.75, N at 1.76, N at 1.77, Si at 2.41 Å"}]}], "other_minima": [{"uncorrected_energy_over_this_in_hse06_ev": 2.02, "unpaired_electrons": 0, "carriers": "on or beside the defect"}], "unpaired_electrons_tried_in_either_method": [0, 2], "starts": {"HSE06": 4, "r²SCAN": 29}, "largest_force_ev_per_angstrom": 0.018, "relaxed_positions_of_atoms_that_moved_over_0.15_angstrom": {"N4": [11.01, 3.19, 1.28], "N6": [0.07, 3.61, 9.5], "N9": [9.0, 4.71, 10.21], "N13": [3.4, 1.14, 2.78], "N18": [8.57, 0.35, 0.88], "N22": [6.49, 4.66, 0.11], "N23": [3.57, 10.74, 0.31], "N24": [2.76, 3.53, 8.14], "N26": [4.7, 9.31, 9.04], "N31": [10.48, 1.26, 9.9], "N33": [9.63, 2.8, 7.48], "N34": [1.89, 2.04, -0.29], "N38": [0.93, 0.46, 1.65], "N42": [3.66, 1.0, 8.73], "N43": [2.17, 3.56, 2.14], "O46": [2.89, 10.02, 6.97], "O63": [2.35, 6.29, 8.14], "Si66": [3.62, 2.6, 1.83], "Si70": [7.29, 1.43, 0.35], "Si72": [1.77, 3.42, 9.59], "Si75": [9.9, 10.81, 10.16], "Si77": [2.52, -0.08, 1.94], "Si84": [0.48, 1.67, 0.59], "Si86": [10.7, 4.44, 0.15], "Si94": [10.75, 2.38, 8.67], "Si97": [3.3, 1.19, 10.4], "Si100": [3.53, 9.04, 10.23], "Si101": [3.56, 2.18, 7.48], "Si107": [4.14, 10.43, 7.92], "O110": [6.15, 0.33, 10.06]}}], "notes_on_the_results": {"warnings": ["In Si₃N₄, in both HSE06 and r²SCAN, a longer search lowered a few sites of defects in place of N by 2 eV or more, as the network rebonded about them, so these formation energies are the least settled."]}}